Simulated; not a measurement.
{"film": "amorphous In–Zn oxide (In:Zn = 1:1)", "defect": "one added H", "method": "Plane-wave PAW DFT in VASP 6.6.1, with the potentials In_d, Ga_d_GW, Zn, O and H, at 450 eV, in a periodic amorphous cell of about 72 metal atoms, made self-consistent at the one k-point (¼, ¼, ¼). Each run begins with a rough one in PBEsol, which in a charged cell gives a BRMIX warning, as it starts from neutral atoms. Every run is a single point at a structure that r²SCAN relaxed in our DFT code, in a cell that a learned potential had quenched. A defect's structure is a minimum from a search about one site. It needn't be the lowest there, nor its charge the stable one. The cell has one defect for about 100 O, and a uniform background cancels any charge. Its O are matched to the perfect film's by the least movement, which also names any vacant site, and a distance from the defect is from the nearest of that site and its H. r²SCAN and LAK are meta-GGAs, and HSE06 is a screened hybrid. A shift is a core electron's binding energy, as XPS sees it, less its element's mean in the perfect cell. An initial-state shift has no hole, and is that of the depth of r²SCAN's 1s level, for the metals too. A shift with the hole comes from the cost in total energy of taking an electron from one atom's O 1s, In 3d, Ga 2p or Zn 2p shell and out of the cell, while the valence electrons relax, without spin, and the atoms and the other core electrons are held. That cost less the 1s level's depth is set against its mean over eight O, or two atoms of that metal, drawn at random from the perfect cell, and the difference is added to the initial-state shift. A defect's cell is aligned with the perfect one on the levels of the half of the atoms that lie furthest from the defect. The atoms described are any hydroxyl's O, the nearest metal to any H on metal and, where electrons are trapped, the nearby metal or pair of metals whose spheres gain most s electrons in r²SCAN. Beside an H, those must also match the metals that hold the electrons in our DFT code. If that leaves no O or no metal, the most changed one is added, which is that within 4 Å whose 1s level the defect moves most, up or down. In, Ga and Zn count as bonded to O within 2.65, 2.35 and 2.5 Å, and to H within 2.45, 2.2 and 2.25, and H to O within 1.3.", "film's_making": "The film is modelled by 7 cubic, periodic and stoichiometric cells of 162 atoms, with no surface and no hydrogen of their own. A learned potential cooled each from a melt, at 10 K/ps from 1,900 to 700 K, at no pressure. 5 more of this film's cells were dropped for beginning to crystallise. r²SCAN relaxed the cells to zero pressure, though a cube keeps a shear stress of about 1 GPa, and aged them: it put a vacancy (neutral, and +2) or a proton at each O, or a hydride beside each metal atom, relaxed, undid that and relaxed again, and kept any form that was over 0.04 eV lower with no O–O or metal–metal bond. A wider search can still find lower ones. A sputtered or ALD film isn't made so, and its structure may differ.", "known_errors": "An initial-state shift can have the wrong sign beside a defect: in our first 450 or so defects, r²SCAN's hole added 0.4 to 1.0 eV at a hydroxyl, and took 0.3 to 1.0 eV from a metal with trapped electrons, 0.2 ± 0.1 from a hydride's metal and 0.1 ± 0.2 from an O beside a vacancy. Beside a charged defect that was alone, with no free carriers, the shifts would be roughly 0.2 eV higher for each positive charge and lower for each negative one, which can be 100% of them, and that isn't added. The few drawn atoms leave the zero of the shifts with a hole unsure by about 0.04 eV, or 8% of a shift of 0.5 eV. In five defects' cells, a cutoff of 600 eV or four k-points moved r²SCAN's shifts by at most 0.01 eV, or 2% of their mean size. Between gases, such shifts were within about 5% of those of PySCF with all electrons, though each metal had only two or three gases. No larger cell was tried, and no second code has repeated a film.", "lab_check": "Against hydroxyls' measured O 1s shifts in eight crystalline hydroxides and oxyhydroxides, r²SCAN's were 14% (0.16 eV) off on average, mostly too small, which passes our bar of 25%. LAK's and HSE06's were 12% off. In amorphous InGaZnO₄, ZnGa₂O₄ and ZnAl₂O₄, seven separations of O 1s from a metal's line, less the same in that metal's own oxide, were 92% (0.23 eV) off in r²SCAN, which misses that bar, though the sources themselves scatter by 0.1 to 0.3 eV. The shifts of metal–metal bonds in GaSe and InSe had the right sign and were 33% too small, but are too few for a test. No shift at a vacancy or a hydride was checked.", "series": "XPS shifts: added H atoms in amorphous In–Zn oxide (In:Zn = 1:1)", "cell": {"name": "cell 5, site 97", "atoms_with_no_defect": "In36 Zn36 O90", "side_Å": 12.79, "film's_density_g/cm³": 6.32}, "charge": "−1", "hydrogen_is": "H on metal", "atoms_within_4_Å_of_the_defect_or_described_below,_by_their_numbers_in_this_cell,_xyz_in_Å": "H 162: 0.00 0.00 0.00; In 18: 1.19 -0.62 -1.32; In 23: -1.71 -0.98 -0.05; O 161: 0.52 -2.39 -0.29; O 135: -2.10 1.35 -0.41; O 97: 0.26 1.04 -2.34; O 84: 1.12 2.20 0.86; In 11: -0.30 2.48 -0.87; O 142: -1.31 -1.25 1.97; O 123: 2.91 0.54 -0.95; O 122: -1.92 -1.08 -2.25; O 154: 1.73 -0.91 2.51; In 16: 0.59 -2.60 1.82; In 6: 2.03 1.17 2.55; Zn 58: -1.50 0.29 3.18; O 81: 1.34 -1.78 -3.09; In 0: 2.92 2.60 -0.33; O 78: -2.49 -3.02 -0.32; O 121: 0.25 1.01 3.84; O 106: -3.91 -0.60 -0.45", "about_this_form": ["This form came from a search for H on metal, which usually isn't the lowest at this charge: in r²SCAN a hydroxyl beside a metal–metal bond is often lower."], "atoms": [{"line": "O 1s of atom 161", "is": "the most changed O within 4 Å", "neighbours_(and_how_many_O_each_metal_has)": "In at 2.11 Å (5 O), In at 2.12 Å (6 O), In at 2.15 Å (4 O)", "from_the_defect_Å": 2.46, "in_the_perfect_film": "In at 2.09 Å (4 O), In at 2.20 Å (6 O), In at 2.30 Å (6 O), In at 2.33 Å (6 O)", "moved_from_there_Å": 0.41, "initial-state_shift_in_r²SCAN_eV": -0.33, "of_which_the_change_from_the_perfect_film_eV": -0.84, "shift_with_the_hole_eV": {"r²SCAN": -0.42, "LAK": -0.41, "HSE06": -0.42}}, {"line": "In 3d of atom 18", "is": "the nearest metal to an H on metal", "neighbours": "O at 2.11, 2.12, 2.15 and 2.15 Å; H at 1.88 Å; nearest metal In at 3.19 Å", "from_the_defect_Å": 1.88, "in_the_perfect_film": "O at 2.06, 2.08, 2.09 and 2.09 Å; nearest metal Zn at 3.18 Å", "moved_from_there_Å": 0.22, "initial-state_shift_in_r²SCAN_eV": 0.05, "of_which_the_change_from_the_perfect_film_eV": -0.36, "shift_with_the_hole_eV": {"r²SCAN": -0.03, "LAK": -0.1, "HSE06": -0.04}}], "other_atoms_within_4_Å": {"columns": "the atom (and its neighbours), its distance from the defect in Å, its initial-state shift in r²SCAN, and the change in that from the perfect film, in eV", "rows": ["In 23 (5 O and 1 H, was 6 O) 1.98 -0.04 -0.02", "O 135 (In4) 2.53 0.14 -0.17", "O 97 (In2Zn2) 2.57 -0.43 -0.28", "O 84 (In4) 2.62 0.01 -0.07", "In 11 (6 O) 2.65 -0.04 0.03", "O 142 (In2Zn2) 2.68 -0.23 -0.14", "O 123 (In3Zn) 3.11 0.03 -0.21", "O 122 (In4) 3.15 -0.23 -0.05", "O 154 (In2Zn2) 3.18 -0.12 -0.01", "In 16 (6 O) 3.23 -0.43 -0.15", "In 6 (6 O) 3.46 -0.06 0.06", "Zn 58 (4 O) 3.53 0.07 0.02", "O 81 (In3Zn) 3.81 0.22 -0.12", "In 0 (6 O) 3.92 -0.10 -0.06", "O 78 (In3, was In4) 3.93 -0.60 -0.17", "O 121 (In2Zn2) 3.98 0.15 -0.01", "O 106 (In3Zn) 3.99 -0.18 -0.09"]}, "initial-state_shifts_in_r²SCAN_of_the_cell's_90_O": {"mean_change_from_the_perfect_film_of_the_12_within_4_Å_eV": -0.18, "greatest_eV": {"here": 0.49, "at_the_same_sites_in_the_perfect_film": 0.54}, "number_over_+0.8_eV": {"here": 0, "at_the_same_sites_in_the_perfect_film": 0}}, "rough_addition_to_the_shifts_beside_the_defect_if_it_were_alone,_with_no_background_or_free_carriers,_as_a_point_charge_in_the_film's_calculated_static_permittivity_eV": -0.18, "mean_seconds_for_one_hole_on_16_vCPUs,_with_the_last_two_starting_from_r²SCAN's_orbitals": {"the start in PBEsol": 190, "r²SCAN": 412, "LAK": 494, "HSE06": 2040}, "run_times": ["r²SCAN ground state, with core levels and field gradients, in VASP, 2 runs (162 to 163 atoms): 476 to 1,143 s each on 16 vCPUs (AMD EPYC).", "single points with a core hole in r²SCAN, then LAK, then HSE06, in VASP, 2 runs (163 atoms): 3,130 to 3,147 s each on 16 vCPUs (AMD EPYC).", "LAK ground state, with core levels and field gradients, in VASP (163 atoms): 697 s on 16 vCPUs (Intel Xeon).", "HSE06 ground state, with core levels and field gradients, in VASP (163 atoms): 2,011 s on 16 vCPUs (AMD EPYC)."]}